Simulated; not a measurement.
{"formula": "Sc5Au2Sb", "space_group": "I4/mcm", "property": "Mössbauer parameters", "of": {"nucleus": "121Sb"}, "method": {"name": "r²SCAN", "program": "dft", "known_error": "In our tests its isomer shifts missed 16 measured ones by 0.5 mm/s on average, and its quadrupole couplings missed 83 measured ones of various elements, three of them Sb's, by 10% in the median."}, "notes": ["The parameters are for atoms at rest. Velocities are for the γ ray of 37.13 keV. The coupling is eQVzz, for the ground level's tabulated quadrupole moment Q of −543 mb (Stone, IAEA, INDC(NDS)-0833, 2021).", "The isomer shift is against InSb, from the density at the nucleus by a straight line that is fitted to the measured shifts of 16 sites. In our tests that line put InSb itself at +0.47 mm/s, and not at zero. How well it ranks similar crystals hasn't been tested.", "Spin–orbit coupling is left out, which can move the gradients at and beside Au and Sb. In our tests it moved some heavy elements' by next to nothing, and Bi's in Bi₂Se₃ by over half."], "values": {"sites": {"Sb": {"isomer_shift_mm_per_s": 1.7, "quadrupole_coupling_mm_per_s": 3.33, "Vzz_1e21_V_per_m2": -7.59, "asymmetry": 0, "Vzz_axis": "along c (towards a neighbouring Sc)"}}}, "structure": {"cell": {"a": 7.605, "c": 12.089}, "sites": [["Sc", "4c", 0, 0, 0], ["Sc", "16l", 0.1557, 0.6557, 0.1425], ["Au", "8h", 0.3623, 0.8623, 0], ["Sb", "4a", 0, 0, 0.25]], "relaxed_in": "r²SCAN", "starting_structure": "a guess, made by putting other elements into a known structure and scaling its cell"}, "ground_state": {"method": "r²SCAN", "program": "dft", "energy_above_hull_meV_per_atom": 30, "magnetic_order": "none"}, "notes_on_the_results": {"notes": ["By Löwdin's projections, Sb's valence shell holds 1.60 s and 4.15 p electrons, of which the p orbital along the axis of Vzz holds 1.39 electrons, and the two across it 1.38 each on average. These counts move charge from anions to cations, so they compare only between sites with like neighbours, and to about 0.03 electron. In our tests an imbalance of under 0.2 electron followed the gradient poorly. In a few test crystals an s electron was worth about −19 mm/s of shift, and a p electron +1."]}, "run_times": {"this_property": ["r²SCAN single point with electric field gradients (16 atoms, 600 k-points): 15 s on 16 vCPUs (Intel Xeon).", "r²SCAN single point with electric field gradients (16 atoms, 245 k-points): 38 s on 4 vCPUs (Intel Xeon).", "r²SCAN single point (16 atoms, 245 k-points): 63 s on 4 vCPUs (Intel Xeon).", "Together these used 11 vCPU-minutes."]}}